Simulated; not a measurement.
{"formula": "Ga4NbO8", "space_group": "C2/m", "property": "phonon spectrum", "method": {"name": "harmonic phonons by finite displacements in r²SCAN", "program": "Our DFT code for the forces and phonopy 4.13 for the interpolation, with our own scripts for the force constants and sums", "known_error": "In our tests of r²SCAN, 11 of 136 crystals with a measured structure had an imaginary mode, and in 7 crystals whose lowest mode was at 20i to 73i cm⁻¹, VASP's lay within 9 cm⁻¹ of it."}, "notes": ["The force constants are from frozen waves at 12 distinct wavevectors, on a superlattice that is at least 12 Å across.", "Its magnetic state has less symmetry than its space group, as has any distortion that comes with it, which can split modes, and where it makes two kinds of one named point, the softer is listed.", "The LO–TO splitting is from Born charges and ε∞ found by perturbation theory in our DFT code with PBEsol+U, on the crystal as relaxed in PBEsol+U, with a U of 3.5 eV on Nb, so the longitudinal modes and the highest frequency are less sure than the rest.", "The optical frequencies at Γ are without the shift of the longitudinal modes.", "The zone's boundary is listed only where a wave doubles the cell.", "The dispersion's lines are in the reciprocal axes of the conventional cell, and run from Γ up to the wave that doubles the primitive cell. A point with * is interpolated, which is least sure for the lowest branches, and can make a real mode imaginary. At ζ = 0 the longitudinal modes have their shift for that direction. The moments make some equivalent directions unlike. Each line is only one of those, and its indices don't say which.", "A negative frequency is an imaginary one.", "Wavevectors q are in the reciprocal axes of the conventional cell.", "The remaining notes are on the crystal's structure and ground state.", "r²SCAN can choose the wrong magnetic order, or give one to a crystal that really has none."], "caution": "Some of these results are doubtful; see the notes after them.", "structure": {"cell": {"a": 12.413, "b": 3.01, "c": 9.788, "beta": 125.24}, "sites": [["Ga", "4i", 0.2364, 0, 0.6282], ["Ga", "4i", 0.4603, 0, 0.2903], ["Nb", "2a", 0, 0, 0], ["O", "4i", 0.1057, 0, 0.6777], ["O", "4i", 0.1705, 0, 0.2242], ["O", "4i", 0.3551, 0, 0.5445], ["O", "4i", 0.4372, 0, 0.0889]], "relaxed_in": "r²SCAN", "starting_structure": "a calculated one, made by putting other elements into a structure from the Materials Project or the Crystallography Open Database and relaxing it with the learned potential PET-OMat"}, "values": {"has_imaginary_modes": true, "most_imaginary_frequency_cm-1": -309, "most_imaginary_at": "q = (1/2, 1/2, 1/2)", "highest_frequency_cm-1": 809, "optical_frequencies_at_gamma_cm-1": [100, 104, 136, 144, 147, 156, 158, 193, 219, 228, 231, 262, 289, 311, 324, 325, 345, 351, 393, 396, 418, 423, 448, 451, 464, 465, 504, 601, 637, 643, 671, 675, 721, 738, 746, 804], "highest_longitudinal_frequency_at_gamma_cm-1": 808, "frequencies_at_zone_boundary_cm-1": {"q = (1/2, 1/2, 1/2)": [-309, 144, 154, 158, 161, 162, 172, 182, 194, 195, 206, 219, 262, 272, 293, 307, 320, 334, 336, 352, 360, 372, 386, 430, 441, 458, 473, 526, 541, 545, 584, 646, 656, 661, 666, 686, 706, 746, 756], "q = (1/2, 1/2, 0)": [-309, 144, 151, 152, 160, 166, 173, 180, 192, 195, 205, 217, 272, 272, 288, 309, 316, 329, 343, 354, 358, 379, 382, 430, 443, 458, 474, 519, 534, 541, 595, 640, 656, 664, 675, 690, 693, 748, 756], "q = (1, 0, 1/2)": [58, 78, 96, 97, 107, 129, 137, 149, 157, 158, 190, 196, 231, 255, 263, 286, 310, 320, 326, 345, 351, 379, 396, 439, 443, 450, 462, 462, 462, 571, 596, 614, 671, 675, 718, 723, 757, 765, 798], "q = (0, 0, 1/2)": [62, 66, 72, 76, 113, 140, 146, 148, 153, 156, 186, 196, 239, 250, 282, 297, 313, 313, 318, 344, 383, 404, 415, 425, 435, 446, 447, 456, 472, 587, 611, 645, 670, 671, 675, 724, 747, 800, 809], "q = (1, 0, 0)": [64, 80, 100, 107, 109, 114, 128, 151, 153, 161, 190, 223, 238, 251, 265, 287, 301, 312, 331, 344, 366, 376, 406, 436, 448, 454, 454, 468, 478, 528, 588, 660, 671, 675, 705, 720, 753, 788, 790]}, "dispersion_cm-1": {"(ζ, 0, 0)": {"ζ = 0": [0, 0, 0, 100, 104, 136, 144, 147, 156, 158, 217, 225, 228, 249, 262, 289, 311, 324, 326, 345, 351, 393, 416, 421, 423, 448, 451, 464, 465, 601, 626, 643, 671, 675, 712, 738, 738, 748, 804], "ζ = 1/2*": [56, 57, 88, 99, 103, 109, 138, 142, 155, 156, 207, 229, 239, 261, 264, 275, 311, 317, 323, 346, 348, 400, 401, 430, 437, 448, 457, 458, 469, 570, 606, 653, 671, 675, 708, 725, 748, 767, 802], "ζ = 1": [64, 80, 100, 107, 109, 114, 128, 151, 153, 161, 190, 223, 238, 251, 265, 287, 301, 312, 331, 344, 366, 376, 406, 436, 448, 454, 454, 468, 478, 528, 588, 660, 671, 675, 705, 720, 753, 788, 790]}, "(0, ζ, 0)": {"ζ = 0": [0, 0, 0, 104, 104, 136, 144, 147, 156, 158, 193, 219, 228, 231, 262, 289, 320, 324, 325, 345, 351, 396, 418, 423, 448, 451, 464, 465, 504, 553, 601, 637, 643, 671, 721, 736, 738, 746, 804], "ζ = 1/2*": [-309, 142, 144, 154, 162, 168, 169, 177, 189, 204, 206, 226, 265, 273, 291, 308, 317, 322, 341, 357, 359, 377, 384, 431, 441, 460, 471, 531, 533, 544, 588, 648, 652, 657, 669, 691, 703, 745, 756], "ζ = 1": [64, 80, 100, 107, 109, 114, 128, 151, 153, 161, 190, 223, 238, 251, 265, 287, 301, 312, 331, 344, 366, 376, 406, 436, 448, 454, 454, 468, 478, 528, 588, 660, 671, 675, 705, 720, 753, 788, 790]}, "(0, 0, ζ)": {"ζ = 0": [0, 0, 0, 100, 104, 137, 144, 147, 156, 158, 209, 220, 228, 252, 262, 289, 311, 324, 345, 351, 367, 393, 406, 423, 436, 448, 451, 464, 465, 597, 601, 643, 666, 671, 675, 732, 738, 804, 804], "ζ = 1/4*": [34, 36, 78, 87, 111, 113, 145, 150, 154, 170, 200, 205, 227, 256, 277, 290, 311, 312, 337, 348, 376, 399, 410, 424, 436, 447, 449, 458, 470, 591, 607, 644, 668, 671, 675, 727, 744, 801, 807], "ζ = 1/2": [62, 66, 72, 76, 113, 140, 146, 148, 153, 156, 186, 196, 239, 250, 282, 297, 313, 313, 318, 344, 383, 404, 415, 425, 435, 446, 447, 456, 472, 587, 611, 645, 670, 671, 675, 724, 747, 800, 809]}}, "density_of_states": {"bin_width_cm-1": 50, "percent_of_modes": [0, 3, 9, 12, 8, 8, 9, 8, 8, 5, 5, 3, 4, 7, 6, 4, 0], "percent_imaginary": 1.2}, "mean_frequency_cm-1": null, "zero_point_energy_meV_per_atom": null, "vibrational_entropy_J_per_K_mol_atoms": null, "isochoric_heat_capacity_J_per_K_mol_atoms": null}, "ground_state": {"method": "r²SCAN", "program": "our DFT code", "energy_above_hull_meV_per_atom": 32, "magnetic_order": "antiferromagnetic"}, "notes_on_the_results": {"notes": ["There are imaginary modes at 4 of the 12 wavevectors that were calculated. The lowest calculated mode is 309i cm⁻¹ at q = (1/2, 1/2, 1/2). It has 77% of its kinetic energy on Nb and 18% on O. Nb moves furthest. So the crystal, as calculated, would distort at 0 K.", "The sums over the modes don't count as values, since they need every mode to be real. With every imaginary mode, which is 1.2% of all, taken as a real one of the same size, the sums over the zone give a mean frequency of 384 cm⁻¹, a zero-point energy of 71.4 meV per atom, and at 298 K an entropy of 17.6 and a heat capacity of 18.5 J/(K·mol of atoms).", "The forces are those of its calculated antiferromagnetic order at 0 K.", "The remaining notes are on the crystal's structure and ground state.", "In r²SCAN, a gap as narrow as this crystal's is often half the real one, or less."]}, "run_times": {"this_property": ["Our DFT code, r²SCAN single point, 270 runs (spin-polarised): from 44 s (26 atoms, 192 k-points) to 11 min (52 atoms, 96 k-points) on 16 vCPUs, summing to 12 h.", "Our DFT code, PBEsol+U single point, 3 runs (26 atoms, spin-polarised): from 8 s (40 k-points) to 24 s (140 k-points) on 16 vCPUs (AMD EPYC), summing to 44 s.", "Our DFT code, PBEsol+U search for the lowest filling of the orbitals (26 atoms, 12 k-points, spin-polarised, light settings): 69 s on 4 vCPUs (AMD EPYC).", "Our DFT code, PBEsol+U relaxation, 2 runs (26 atoms, spin-polarised): 19 s (40 k-points, 6 steps) and 19 s (75 k-points, 2 steps) on 16 vCPUs (AMD EPYC).", "Our DFT code, PBEsol+U single point with band energies, 2 runs (26 atoms, 140 k-points, spin-polarised): 26 s (bands at 29 k-points) and 59 s (bands at 260 k-points) on 16 vCPUs (AMD EPYC).", "Our DFT code, PBEsol+U DFPT permittivity and Born charges with their ground state (26 atoms, 60 k-points, 96-point k-mesh for the field's response in a reduced basis, spin-polarised): 4.1 min on one H100 GPU.", "phonopy, phonon spectrum and thermal properties from given force constants (13 atoms): 8 s on 4 vCPUs (AMD EPYC).", "phonopy, phonon density of states from given force constants (13 atoms): 4 s on 4 vCPUs (AMD EPYC).", "phonopy, phonon dispersion from given force constants (13 atoms): 2 s on 4 vCPUs (AMD EPYC).", "Together these used 195 vCPU-hours and 4.1 min of an H100."]}}